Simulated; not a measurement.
{"formula": "NbPt8", "space_group": "I4/mmm", "property": "plasma frequency and Fermi velocity", "method": {"name": "r²SCAN", "program": "The DFT code and BoltzTraP2 26.3.1", "known_error": "In our tests on 28 metals, its plasma frequencies missed the measured ones by 13% in the median and were mostly too high, most of all in the magnets Fe and FeSn, at 1.7 and 2.6 times the measured."}, "notes": ["BoltzTraP2 interpolated the bands from 997 irreducible k-points. The sums over the Fermi surface are at 300 K, without spin–orbit coupling. The plasma frequency is Drude's, unscreened. All electrons are taken to have one mean free path λ, which isn't calculated. Correlations that make electrons heavier are left out."], "structure": {"cell": {"a": 8.403, "c": 3.932}, "sites": [["Nb", "2a", 0, 0, 0], ["Pt", "8h", 0.3375, 0.3375, 0], ["Pt", "8i", 0.3299, 0, 0]], "relaxed_in": "r²SCAN", "starting_structure": "a calculated one, made by putting other elements into a structure from the Materials Project or the Crystallography Open Database and relaxing it with the learned potential PET-OMat"}, "values": {"plasma_frequency_eV": 5.7, "rms_fermi_velocity_1e5_m_per_s": 4.72, "resistivity_times_mean_free_path_1e-16_ohm_m2": 8.31, "lowest_plasma_frequency_eV": 5.6, "highest_plasma_frequency_eV": 5.89, "resistivity_times_mean_free_path_along_best_axis_1e-16_ohm_m2": 7.88, "resistivity_times_mean_free_path_along_worst_axis_1e-16_ohm_m2": 8.54}, "ground_state": {"method": "r²SCAN", "program": "dft", "energy_above_hull_meV_per_atom": 0, "magnetic_order": "none"}, "notes_on_the_results": {"notes": ["The plasma frequency is 5.60 eV in the ab plane and 5.89 along c, with a root mean square of 5.70. On their own k-mesh, these sums have 0.86 states per eV and atom at the Fermi level.", "The resistivity times λ is 8.54 × 10⁻¹⁶ Ω m² in the ab plane and 7.88 along c, with a harmonic mean of 8.31."]}, "run_times": {"this_property": ["r²SCAN single point with band energies (9 atoms, 320 k-points, bands at 78 k-points): 30 s on 4 vCPUs (Intel Xeon).", "r²SCAN single point with band energies, 6 runs (9 atoms, 320 k-points): from 9 s (bands at 159 k-points) to 26 s (bands at 997 k-points) on 16 vCPUs (AMD EPYC), summing to 95 s.", "BoltzTraP2, band interpolation and Boltzmann transport, 4 runs (9 atoms, 6 bands): from 9 s (78 irreducible k-points) to 18 s (997 irreducible k-points) on 4 vCPUs (AMD EPYC), summing to 47 s.", "Together these used 30 vCPU-minutes."]}}